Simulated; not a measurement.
{"formula": "NaInF4", "space_group": "P3_1", "property": "band gap", "method": {"name": "HSE06, without phonons or spin–orbit coupling, but for the values that name the coupling", "program": "dft"}, "values": {"band_gap_eV": 6.56, "gap_type": "direct", "valence_top_at": "Γ", "conduction_bottom_at": "Γ", "least_direct_gap_eV": 6.56, "band_gap_with_spin_orbit_eV": 6.57}, "structure": {"cell": {"a": 7.603, "c": 9.371}, "sites": [["Na", "3a", 0.0058, 0.1721, 0], ["Na", "3a", 0.1644, 0.5001, 0.6971], ["In", "3a", 0.0329, 0.6914, 0.0235], ["In", "3a", 0.5017, 0.1518, 0.0297], ["F", "3a", 0.0087, 0.2315, 0.2464], ["F", "3a", 0.1511, 0.4717, 0.451], ["F", "3a", 0.1688, 0.5305, 0.9433], ["F", "3a", 0.1783, 0.0392, 0.4139], ["F", "3a", 0.3353, 0.2553, 0.1465], ["F", "3a", 0.3657, 0.3598, 0.5958], ["F", "3a", 0.5211, 0.3941, 0.9068], ["F", "3a", 0.5774, 0.1923, 0.7183]], "relaxed_in": "r²SCAN", "starting_structure": "a calculated one from the Materials Cloud three-dimensional crystals database, as copied in the data set Massive Atomic Diversity"}, "ground_state": {"method": "r²SCAN", "program": "dft", "energy_above_hull_meV_per_atom": 0, "band_gap_eV": 5.15, "magnetic_order": "none"}, "notes_on_the_results": {"notes": ["The gap with spin–orbit coupling is HSE06's, plus the 0.01 eV that the coupling adds to the gap in r²SCAN on this structure."], "on_the_method": {"known_error": "In our tests on 19 halides to which it gave over 6 eV, HSE06 was 2 eV narrower than the measured gap on average."}}, "run_times": {"this_property": ["HSE06 single point with band energies (36 atoms, 18 k-points, bands at 2 k-points): 66 s on 16 vCPUs (AMD EPYC).", "r²SCAN+SOC single point with band energies (36 atoms, 18 k-points, with a search for the band edges over many further k-points): 92 s on 16 vCPUs (AMD EPYC).", "Together these used 42 vCPU-minutes.", "Of these, the runs added for a study of the band edges with spin–orbit coupling (methods run: r²SCAN+SOC) used 25 vCPU-minutes.", "A calculation may also rest on runs that weren't added for it."]}}